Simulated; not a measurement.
{"formula": "Sr5Mo2P7", "space_group": "P-1", "property": "orbital make-up of the electronic states", "method": {"name": "r²SCAN+rVV10, with Löwdin's projections of the states", "program": "our DFT code", "known_error": "In our tests on 61 crystals, our DFT code and VASP agreed within 0.05 eV on a centre and 1 point on a share nine times in ten, but another choice of orbitals often changes a share by 10 to 60% of itself, and typically moves a centre by 0.1 eV, or by 0.3 for an early metal's d and 0.7 for a metal's p."}, "notes": ["Our DFT code projects the states on free atoms' orbitals, made orthogonal by Löwdin's method, and our own script averages over energy, so counts and shares are approximate.", "A shell's centre is the mean energy of the middle 80% of its filled states, over all its element's atoms, and its marks are the means around their 10% and 90% points. Its count includes its share of the bonds, so a formally empty shell has one too.", "Energies are from the valence-band top, and states are counted down to −17 eV. A shell may have gaps between its marks, so its centre is a mean and needn't be a level. Weight in a distant band can pull a mark far out, and the centre too.", "The shares of the highest filled and the lowest empty state are means over any states that are degenerate with them. Those within 0.3 eV can differ, since a flatter band nearby can outweigh that state.", "The rest of the states lies in shells that aren't named, such as most elements' outer s, or in no orbital, as between the atoms. Most metals' empty p shells aren't projected on, so their neighbours' counts and shares take in part of that weight.", "The empty d shell of Sr is projected on for the shares, and not for the counts.", "The d shell of Sr is wide enough to take in part of the neighbours' states, so its weight in the filled states can be too high."], "caution": "The crystal's structure or ground state is in some doubt; see the notes after the results.", "structure": {"cell": {"a": 7.468, "b": 10.514, "c": 10.62, "alpha": 114.59, "beta": 98.94, "gamma": 91.23}, "sites": [["Sr", "2i", 0.0909, 0.2259, 0.0886], ["Sr", "2i", 0.2198, 0.0054, 0.3857], ["Sr", "2i", 0.2267, 0.4062, 0.8431], ["Sr", "2i", 0.3489, 0.5915, 0.3454], ["Sr", "2i", 0.3738, 0.8488, 0.7693], ["Mo", "2i", 0.0757, 0.3656, 0.4772], ["Mo", "2i", 0.3861, 0.7827, 0.0939], ["P", "2i", 0.0792, 0.8071, 0.4983], ["P", "2i", 0.101, 0.5738, 0.6852], ["P", "2i", 0.141, 0.6609, 0.1094], ["P", "2i", 0.2646, 0.9652, 0.0575], ["P", "2i", 0.3409, 0.303, 0.4008], ["P", "2i", 0.421, 0.1331, 0.6963], ["P", "2i", 0.4666, 0.3535, 0.0841]], "relaxed_in": "r²SCAN+rVV10", "starting_structure": "a calculated one from the Alexandria database"}, "values": {"filled_shells": {"Mo 4d": {"electrons_per_atom": 5.2, "centre_eV": -2.8, "lower_mark_eV": null, "upper_mark_eV": -1.2}, "P 3p": {"electrons_per_atom": 4.2, "centre_eV": -2.01, "lower_mark_eV": -3.4, "upper_mark_eV": -0.6}}, "shares_within_0.3_eV_of_the_valence_band_top_percent": {"P 3p": 57, "Mo 4d": 24, "Sr 4d": 12, "the rest": 6}, "shares_within_0.3_eV_of_the_conduction_band_bottom_percent": {"Mo 4d": 44, "Sr 4d": 24, "P 3p": 24, "the rest": 8}, "shares_of_the_highest_filled_state_percent": {"P 3p": 68, "Mo 4d": 14, "Sr 4d": 12, "the rest": 6}, "shares_of_the_lowest_empty_state_percent": {"Mo 4d": 49, "Sr 4d": 24, "P 3p": 21, "the rest": 5}}, "ground_state": {"method": "r²SCAN+rVV10", "program": "our DFT code", "energy_above_hull_meV_per_atom": 99, "magnetic_order": "none"}, "notes_on_the_results": {"notes": ["Part of Mo 4d lies far down, among the s bands, which pull its lower mark down to −6.2 eV, so that isn't given as a value.", "The remaining notes are on the crystal's structure and ground state.", "At its size, the gap in r²SCAN+rVV10 is typically 20 to 40% too narrow, by our tests, and can be under half the real one."]}, "run_times": {"this_property": ["Our DFT code, r²SCAN+rVV10 single point with density of states, 2 runs (28 atoms, 36 k-points, 288-point k-mesh for the density of states): 2.4 to 2.5 min each on 16 vCPUs (AMD EPYC).", "Of these, the runs added for the analysis of the shells (methods run: r²SCAN+rVV10) used 38 vCPU-minutes.", "Of these, the runs added for the analysis of the band edges (methods run: r²SCAN+rVV10) used 41 vCPU-minutes.", "A calculation may also rest on runs that weren't added for it."]}}